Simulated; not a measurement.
{"formula": "Ba6P2N", "space_group": "P2_1/c", "property": "a calculation that gave no result", "of": {"calculation": "magnetocrystalline anisotropy", "settings": {"functional": "r2SCAN", "self-consistent": false}}, "method": {"name": "magnetocrystalline anisotropy, for the crystal as relaxed in r²SCAN+rVV10", "program": "dft"}, "notes": ["The remaining notes are on the crystal's structure and ground state.", "r²SCAN+rVV10 can choose the wrong magnetic order, or give one to a crystal that really has none."], "caution": "The crystal's structure or ground state is in some doubt; see the notes after the results.", "structure": {"cell": {"a": 7.344, "b": 8.719, "c": 12.109, "beta": 124.95}, "sites": [["Ba", "4e", 0.1231, 0.0397, 0.2483], ["Ba", "4e", 0.2056, 0.7049, 0.0593], ["Ba", "4e", 0.3693, 0.1527, 0.0565], ["P", "4e", 0.3029, 0.1153, 0.7437], ["N", "2a", 0, 0, 0]], "relaxed_in": "r²SCAN+rVV10", "starting_structure": "a calculated one from the Alexandria database"}, "ground_state": {"method": "r²SCAN+rVV10", "program": "dft", "energy_above_hull_meV_per_atom": 16, "magnetic_order": "ferromagnetic", "kind_of_order_is_decided_in_this_method": false}, "notes_on_the_results": {"notes": ["The anisotropy is not settled, since in r²SCAN the moments shrink to 0.08 μB or less, from 0.08 in the ground state.", "The remaining notes are on the crystal's structure and ground state.", "A distortion to a lower symmetry shifts atoms by up to 0.03 Å, which is averaged out in the structure that is given.", "In r²SCAN+rVV10, a gap as narrow as this crystal's is often half the real one, or less."]}, "run_times": {"this_calculation": ["r²SCAN single point with force-theorem magnetic anisotropy, stopped by an error (18 atoms, 36 k-points, spin-polarised): 3.2 min on 16 vCPUs (AMD EPYC).", "r²SCAN single point (18 atoms, 36 k-points, spin-polarised): 29 s on 16 vCPUs (AMD EPYC).", "Together these used 60 vCPU-minutes."]}}